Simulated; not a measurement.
{"material": "amorphous Sc₂O₃", "defect": "interstitial C", "method": "These results are calculated by density functional theory, in the hybrid HSE06 unless a key names another functional. The film is modelled by 6 periodic cells, with no surface, which were chosen from 11 for a low energy and a wide gap. First the learned potential PET-MAD-S 1.6 quenched them from the melt at about 300 K/ps, with springs to keep hot anions from pairing. r²SCAN then aged each by keeping whichever of over 100 local disturbances lowered it, and r²SCAN+rVV10 relaxed it to zero stress. Plain r²SCAN then relaxed its atoms once more. Each site is a random hollow of a cell. The film only relaxes about the defect, and isn't melted or annealed with it, so an impurity that was there during growth may be bonded otherwise. The search can move the defect by a bond or more, and to another place at each charge. Our plane-wave PAW DFT code relaxed each charge at fixed volume and spin, first in r²SCAN (500 eV) from distorted starts and from the neighbouring charges' structures, and then in HSE06 (450 eV) from the best of those, at Γ. Spin–orbit coupling and zero-point motion are left out. Charged cells have Kumagai and Oba's correction, and vertical levels that of Gake et al., both in our own code, with the film's dielectric constants from perturbation theory in r²SCAN, at Γ in one to three of its cells.", "known_error": "In our tests, mostly on vacancies, H and main-group guests in oxides and nitrides, a site's thermodynamic level in HSE06 moved by 0.05 eV in VASP at the same structures (root mean square), by 0.2 in a cell four times as large, and by 0.2 with 60% more starts, which moved a mean of six sites by 0.1. Most hardly moved, and a few by 1 eV or more. Those starts moved HSE06's vertical levels by 0.4 eV, and formation energies in both HSE06 and r²SCAN by 0.2, apart from two sites in Si₃N₄. Where we compared them, HSE06's gaps of such cells lay from about 1.5 eV under measured ones (SiO₂ and AlN) to about 1 over (Nb₂O₅), so whether a level near an edge is in a real film's gap isn't settled.", "check_against_measurements": "In HSE06, eleven vertical levels in amorphous oxides were 0.9 eV from measured absorption, photoemission and detrapping energies (root mean square), which misses our bar of 0.6, though an absorption also has the attraction that these leave out. The error in a change was 1.2 eV, against 2.1 for predicting none. HSE06's thermodynamic levels in two silicate glasses failed against redox potentials in melts: under 80% of pairs were in order, and changes were worse than predicting none. A melt compensates each charge and these cells don't, and the errors follow the defect's charge, by about 1 eV for each unit.", "definitions": "A level is the Fermi level at which two relaxed charges are equal in energy, whatever barrier lies between them. A vertical level keeps the atoms of its first charge, and has no attraction between electron and hole. Each method's edges are its own highest filled and lowest empty levels of the same cell with nothing added. They can be tail states, and they and the film's own traps can lie on the miscoordinated atoms that a fast quench leaves. U is the level at which a charge gains an electron less that at which it loses one. It is given only at sites where every carrier is on or beside the defect, and the spin on the C changes in both steps with no bond between anions made or broken, so its mean needn't be the difference of the mean levels. A carrier counts as spread if under about half of it lies in a sphere of 15 atoms' volume. So small a cell can't hold a shallow, hydrogen-like state. A state with no unpaired electron is spin-restricted. Each method has its own state of each charge, which is the lowest that it found, except that one with a spread carrier has to be 0.7 eV lower to count, and one with a carrier trapped elsewhere 0.5 eV. Charges that weren't tried can be lower, as the film itself can trap further carriers. A bond is any contact within 0.45 Å of the covalent radii's sum that no third atom bridges at over 80°. Formation energies have the Fermi level at the method's own valence edge, and exchange atoms with graphite. They leave out what the glass itself gained, where undoing the defect shows a gain. If the C held all the change, its formal valence would be the charge. An atom's spin or share is that in its Voronoi cell.", "charges_tried": ["+4", "+3", "+2", "+1", "0", "−1", "−2", "−3", "−4"], "site": "6 of 6", "place_angstrom": [6.56, 9.85, 7.87], "the_host_cells_atoms_by_number_of_bonds_in_r2scan": {"O": {"3": 11, "4": 47, "5": 5}, "Sc": {"5": 11, "6": 26, "7": 5}}, "structure_before_relaxing_made_from_the_r2scan_host": {"lattice_angstrom": [[10.749, 0.004, 0.119], [0.006, 10.828, -0.389], [0.119, -0.389, 11.073]], "positions_angstrom": {"O1": [7.87, 3.09, 1.65], "O2": [8.05, 6.37, 4.39], "O3": [10.41, 5.9, 5.78], "O4": [9.61, 8.1, 2.52], "O5": [0.47, 0.42, 10.65], "O6": [5.82, 0.09, 9.94], "O7": [10.68, 8.54, 6.09], "O8": [8.49, 8.98, 4.66], "O9": [9.65, 0.44, 4.93], "O10": [7.33, 9.63, 2.13], "O11": [8.49, 6.71, 7.61], "O12": [3.04, 10.02, 10.82], "O13": [5.06, 10.69, 5.31], "O14": [1.41, 7.15, 3.74], "O15": [2.46, 1.36, 5.03], "O16": [10.0, 0.78, 2.23], "O17": [8.26, 1.19, 7.16], "O18": [8.86, 2.32, 9.85], "O19": [8.72, 3.81, 4.57], "O20": [0.76, 10.02, 3.03], "O21": [8.19, 4.95, 10.36], "O22": [0.47, 8.38, 8.57], "O23": [3.87, 9.91, 2.3], "O24": [2.87, 8.77, 5.28], "O25": [8.31, 9.67, 8.05], "O26": [4.74, 6.94, 1.35], "O27": [3.66, 5.22, 3.93], "O28": [5.63, 8.47, 4.0], "O29": [10.45, 9.1, -0.01], "O30": [10.24, 5.45, 3.1], "O31": [7.9, 7.93, 10.43], "O32": [3.59, 4.81, 8.78], "O33": [10.65, 6.36, 0.24], "O34": [5.71, 0.81, 1.76], "O35": [0.77, 2.86, 8.81], "O36": [5.37, 4.53, 0.22], "O37": [4.52, 6.53, 6.08], "O38": [5.31, 8.5, 7.76], "O39": [2.96, -0.4, 8.24], "O40": [6.33, 2.83, 9.13], "O41": [6.06, 6.21, 9.04], "O42": [3.1, 2.01, 10.81], "O43": [4.62, 3.0, 5.43], "O44": [2.4, 5.02, 1.35], "O45": [8.42, 0.02, 10.83], "O46": [0.68, 5.55, 8.78], "O47": [0.11, 0.12, 7.93], "O48": [1.96, 4.44, 5.77], "O49": [3.23, 2.32, 8.07], "O50": [1.15, 3.18, 3.33], "O51": [1.83, 8.14, 1.21], "O52": [6.68, 4.62, 6.57], "O53": [9.13, 4.09, 7.77], "O54": [2.13, 7.05, 7.15], "O55": [10.56, 2.51, 5.88], "O56": [5.52, 8.52, 10.67], "O57": [10.68, 3.56, 0.59], "O58": [6.91, 1.3, 4.12], "O59": [7.58, 6.55, 1.63], "O60": [3.23, 7.63, 9.7], "O61": [6.18, 4.54, 3.26], "O62": [4.07, 2.88, 2.43], "O63": [1.91, 1.2, 2.07], "Sc64": [10.06, 7.41, 4.41], "Sc65": [0.09, 4.18, 4.66], "Sc66": [9.51, 1.89, 0.65], "Sc67": [7.46, 0.83, 9.07], "Sc68": [2.32, 8.95, 3.33], "Sc69": [8.28, 4.92, 2.87], "Sc70": [6.18, 2.53, 2.78], "Sc71": [9.14, 7.6, 0.65], "Sc72": [4.33, 9.62, 9.21], "Sc73": [4.37, 3.19, 9.66], "Sc74": [5.67, 10.42, 3.31], "Sc75": [9.24, 10.09, 2.96], "Sc76": [8.39, 1.95, 5.29], "Sc77": [3.9, 1.34, 6.37], "Sc78": [4.17, 6.64, 8.16], "Sc79": [3.02, 3.25, 4.24], "Sc80": [0.97, 10.42, 0.84], "Sc81": [5.35, 4.88, 5.12], "Sc82": [6.25, 6.8, 0.02], "Sc83": [10.0, 2.2, 7.77], "Sc84": [7.33, 7.86, 3.26], "Sc85": [7.17, 3.7, -0.13], "Sc86": [10.22, 4.27, 10.02], "Sc87": [0.98, 6.3, 1.9], "Sc88": [4.82, 8.74, 5.77], "Sc89": [7.22, 7.95, 8.52], "Sc90": [1.62, 9.13, 6.96], "Sc91": [6.76, 10.26, 0.19], "Sc92": [7.28, 4.61, 8.44], "Sc93": [1.68, 3.15, 1.28], "Sc94": [10.01, 9.87, 9.41], "Sc95": [1.87, 1.11, 9.23], "Sc96": [1.27, 7.26, 10.09], "Sc97": [8.44, 5.31, 6.04], "Sc98": [4.36, 5.07, 1.99], "Sc99": [3.74, 8.54, 0.66], "Sc100": [0.73, 1.2, 3.98], "Sc101": [2.01, 4.13, 7.79], "Sc102": [3.73, 1.02, 1.32], "Sc103": [9.27, 10.05, 6.22], "Sc104": [10.61, 6.81, 7.54], "Sc105": [2.6, 6.42, 5.29], "C106": [6.56, 9.85, 7.87]}}, "gap_in_hse06_ev": 5.51, "gap_in_r2scan_ev": 4.24, "levels": [{"charges": "+4/+3", "above_valence_edge_in_hse06_ev": 3.82, "below_conduction_edge_in_hse06_ev": 1.69, "above_valence_edge_in_r2scan_ev": 3.0}, {"charges": "+3/+2", "above_valence_edge_in_hse06_ev": 2.06, "below_conduction_edge_in_hse06_ev": 3.45, "above_valence_edge_in_r2scan_ev": 1.14}, {"charges": "+2/+1", "above_valence_edge_in_hse06_ev": 3.45, "below_conduction_edge_in_hse06_ev": 2.06, "above_valence_edge_in_r2scan_ev": 2.51}, {"charges": "+1/0", "above_valence_edge_in_hse06_ev": 3.62, "below_conduction_edge_in_hse06_ev": 1.89, "above_valence_edge_in_r2scan_ev": 2.79, "notes_on_hse06": ["Here neither charge is the lowest anywhere in the gap."]}, {"charges": "0/−1", "above_valence_edge_in_hse06_ev": 3.25, "below_conduction_edge_in_hse06_ev": 2.26, "above_valence_edge_in_r2scan_ev": 2.5}, {"charges": "−1/−2", "above_valence_edge_in_hse06_ev": 4.03, "below_conduction_edge_in_hse06_ev": 1.47, "above_valence_edge_in_r2scan_ev": 3.18}, {"charges": "−2/−3", "above_valence_edge_in_hse06_ev": 4.34, "below_conduction_edge_in_hse06_ev": 1.17, "above_valence_edge_in_r2scan_ev": 3.37}, {"charges": "−3/−4", "above_valence_edge_in_hse06_ev": 3.92, "below_conduction_edge_in_hse06_ev": 1.59, "above_valence_edge_in_r2scan_ev": 3.14}, {"charges": "+4/+2", "above_valence_edge_in_hse06_ev": 2.94, "below_conduction_edge_in_hse06_ev": 2.57, "above_valence_edge_in_r2scan_ev": 2.07}, {"charges": "+1/−1", "above_valence_edge_in_hse06_ev": 3.43, "below_conduction_edge_in_hse06_ev": 2.08, "above_valence_edge_in_r2scan_ev": 2.64}, {"charges": "−2/−4", "above_valence_edge_in_hse06_ev": 4.13, "below_conduction_edge_in_hse06_ev": 1.38, "above_valence_edge_in_r2scan_ev": 3.25}, {"charges": "+2/−1", "above_valence_edge_in_hse06_ev": 3.44, "below_conduction_edge_in_hse06_ev": 2.07, "above_valence_edge_in_r2scan_ev": 2.6}], "vertical_levels": [{"from_charge": "+3", "to_charge": "+4", "above_valence_edge_in_hse06_ev": 1.01, "below_conduction_edge_in_hse06_ev": 4.5}, {"from_charge": "+3", "to_charge": "+2", "above_valence_edge_in_hse06_ev": 4.66, "below_conduction_edge_in_hse06_ev": 0.85}, {"from_charge": "+2", "to_charge": "+3", "above_valence_edge_in_hse06_ev": -0.06, "below_conduction_edge_in_hse06_ev": 5.57, "notes_on_hse06": ["Here it lies within the valence band."]}, {"from_charge": "+2", "to_charge": "+1", "above_valence_edge_in_hse06_ev": 5.04, "below_conduction_edge_in_hse06_ev": 0.47}, {"from_charge": "+1", "to_charge": "+2", "above_valence_edge_in_hse06_ev": 0.95, "below_conduction_edge_in_hse06_ev": 4.56}, {"from_charge": "+1", "to_charge": "0", "above_valence_edge_in_hse06_ev": 4.78, "below_conduction_edge_in_hse06_ev": 0.73}, {"from_charge": "0", "to_charge": "+1", "above_valence_edge_in_hse06_ev": 1.95, "below_conduction_edge_in_hse06_ev": 3.56}, {"from_charge": "0", "to_charge": "−1", "above_valence_edge_in_hse06_ev": 4.79, "below_conduction_edge_in_hse06_ev": 0.72}, {"from_charge": "−1", "to_charge": "0", "above_valence_edge_in_hse06_ev": 1.94, "below_conduction_edge_in_hse06_ev": 3.57}, {"from_charge": "−1", "to_charge": "−2", "above_valence_edge_in_hse06_ev": 5.05, "below_conduction_edge_in_hse06_ev": 0.45}, {"from_charge": "−2", "to_charge": "−1", "above_valence_edge_in_hse06_ev": 2.0, "below_conduction_edge_in_hse06_ev": 3.51}, {"from_charge": "−3", "to_charge": "−2", "above_valence_edge_in_hse06_ev": 2.3, "below_conduction_edge_in_hse06_ev": 3.21}, {"from_charge": "−3", "to_charge": "−4", "above_valence_edge_in_hse06_ev": 4.93, "below_conduction_edge_in_hse06_ev": 0.58}, {"from_charge": "−4", "to_charge": "−3", "above_valence_edge_in_hse06_ev": 2.97, "below_conduction_edge_in_hse06_ev": 2.54}], "u_by_charge_in_hse06_ev": {"+3": -1.75, "+2": 1.39, "+1": 0.17, "0": -0.37, "−1": 0.78, "−2": 0.31, "−3": -0.43}, "states_in_hse06": [{"charge": "+4", "unpaired_electrons": 0, "lowest_of_the_charges_tried_at_fermi_levels": "below 2.94 eV", "formation_energy_in_r2scan_ev": -4.89, "correction_included_in_hse06_ev": 1.65, "bonds_of_the_added_C": "O at 1.27, O at 1.28, O at 1.28 Å", "unpaired_electrons_tried_in_either_method": [0], "starts": {"HSE06": 1, "r²SCAN": 10}, "largest_force_ev_per_angstrom": 0.04, "relaxed_positions_of_atoms_that_moved_over_0.15_angstrom": {"O4": [9.71, 8.03, 2.43], "O6": [5.51, 0.35, 8.35], "O7": [10.78, 8.65, 5.97], "O8": [8.55, 8.83, 4.5], "O9": [9.48, 0.38, 4.97], "O11": [8.57, 7.3, 7.47], "O12": [2.89, 10.25, 10.66], "O13": [5.31, 10.57, 5.85], "O15": [2.46, 1.26, 5.21], "O16": [9.87, 0.64, 2.05], "O17": [7.89, 2.15, 7.24], "O22": [0.53, 8.52, 8.48], "O24": [3.02, 8.79, 5.17], "O25": [7.17, 10.08, 7.03], "O27": [3.69, 5.11, 4.02], "O31": [7.7, 7.88, 10.49], "O32": [3.5, 4.88, 8.94], "O36": [5.41, 4.58, 0.37], "O38": [5.13, 8.42, 7.72], "O39": [2.68, -0.22, 8.14], "O40": [6.24, 2.65, 9.43], "O42": [3.13, 2.14, 10.98], "O43": [4.55, 2.94, 5.7], "O45": [8.25, -0.05, 10.53], "O47": [-1.15, 0.21, 8.0], "O49": [3.23, 2.41, 8.28], "O50": [1.16, 3.11, 3.49], "O52": [6.71, 4.83, 6.71], "O53": [9.3, 4.36, 7.83], "O56": [5.39, 9.18, 10.44], "O58": [6.73, 1.29, 4.18], "Sc67": [7.59, 1.03, 8.9], "Sc72": [4.01, 9.6, 9.06], "Sc73": [4.34, 3.34, 9.85], "Sc74": [5.77, 10.42, 3.11], "Sc77": [3.77, 1.33, 6.71], "Sc79": [3.04, 3.15, 4.38], "Sc81": [5.38, 4.72, 5.23], "Sc82": [6.32, 6.52, 0.02], "Sc88": [4.87, 8.35, 5.67], "Sc89": [6.98, 7.8, 8.59], "Sc90": [1.75, 9.03, 6.78], "Sc91": [6.9, 10.18, 0.25], "Sc92": [7.41, 4.03, 8.34], "Sc93": [1.66, 3.21, 1.47], "Sc95": [2.0, 1.25, 9.53], "Sc97": [8.43, 5.57, 6.15], "Sc100": [0.75, 1.17, 4.16], "Sc103": [9.18, 9.82, 6.06], "Sc105": [2.54, 6.28, 5.24], "C106": [6.0, 10.58, 6.93]}}, {"charge": "+3", "unpaired_electrons": 1, "carriers": "on or beside the defect", "formation_energy_in_r2scan_ev": -1.89, "correction_included_in_hse06_ev": 1.01, "bonds_of_the_added_C": "O at 1.34, O at 1.34, O at 1.41 Å", "atoms_with_most_spin": [{"atom": "C106", "spin": 0.57}, {"atom": "O6", "spin": 0.11, "from_the_added_atom_angstrom": 1.3, "bonds": "C at 1.34, Sc at 2.11, Sc at 2.22 Å"}, {"atom": "O13", "spin": 0.1, "from_the_added_atom_angstrom": 1.3, "bonds": "C at 1.34, Sc at 2.13, Sc at 2.18 Å"}], "other_minima": [{"uncorrected_energy_over_this_in_hse06_ev": 0.31, "unpaired_electrons": 1}], "unpaired_electrons_tried_in_either_method": [1], "starts": {"HSE06": 2, "r²SCAN": 18}, "largest_force_ev_per_angstrom": 0.023, "relaxed_positions_of_atoms_that_moved_over_0.15_angstrom": {"O6": [5.5, 0.2, 8.8], "O12": [2.89, 10.07, 10.81], "O13": [5.2, 10.6, 6.17], "O16": [9.88, 0.66, 2.09], "O28": [5.68, 8.64, 3.97], "O31": [7.76, 7.89, 10.53], "O38": [5.52, 8.88, 7.62], "O39": [2.79, -0.34, 8.24], "O45": [8.25, 0.09, 10.66], "O56": [5.39, 9.06, 10.58], "O58": [6.72, 1.27, 4.17], "Sc67": [7.47, 0.96, 8.91], "Sc72": [4.0, 9.63, 9.24], "Sc74": [5.77, 10.44, 3.05], "Sc77": [3.86, 1.43, 6.54], "Sc82": [6.31, 6.6, 0.04], "Sc88": [4.78, 8.52, 5.64], "Sc91": [6.92, 10.17, 0.25], "C106": [5.74, 10.24, 7.34]}}, {"charge": "+2", "unpaired_electrons": 0, "carriers": "on or beside the defect", "lowest_of_the_charges_tried_at_fermi_levels": "above 2.94 eV and below 3.44 eV", "formation_energy_in_r2scan_ev": -0.75, "correction_included_in_hse06_ev": 0.5, "bonds_of_the_added_C": "O at 1.28, O at 1.33 Å", "unpaired_electrons_tried_in_either_method": [0, 2], "starts": {"HSE06": 1, "r²SCAN": 34}, "largest_force_ev_per_angstrom": 0.044, "relaxed_positions_of_atoms_that_moved_over_0.15_angstrom": {"O6": [5.79, 0.5, 7.69], "O12": [2.82, 10.03, 10.73], "O26": [4.8, 7.01, 1.2], "O31": [7.63, 7.9, 10.57], "O39": [2.88, -0.28, 8.11], "O40": [6.28, 2.71, 9.24], "O45": [8.23, 0.16, 10.76], "O56": [5.34, 9.41, 10.48], "Sc67": [7.53, 0.95, 8.9], "Sc72": [3.98, 9.5, 9.06], "Sc77": [3.82, 1.39, 6.57], "Sc82": [6.34, 6.52, 0.04], "Sc88": [4.8, 8.46, 5.71], "Sc90": [1.56, 9.21, 6.82], "Sc91": [6.9, 10.22, 0.31], "Sc103": [9.0, 9.99, 6.14], "C106": [6.14, 10.66, 6.26]}}, {"charge": "+1", "unpaired_electrons": 1, "carriers": "on or beside the defect", "formation_energy_in_r2scan_ev": 1.77, "correction_included_in_hse06_ev": 0.18, "bonds_of_the_added_C": "O at 1.22, Sc at 2.37 Å", "atoms_with_most_spin": [{"atom": "C106", "spin": 0.62}, {"atom": "O13", "spin": 0.17, "from_the_added_atom_angstrom": 1.2, "bonds": "C at 1.22, Sc at 2.25, Sc at 2.29 Å"}], "unpaired_electrons_tried_in_either_method": [1], "starts": {"HSE06": 2, "r²SCAN": 37}, "largest_force_ev_per_angstrom": 0.022, "relaxed_positions_of_atoms_that_moved_over_0.15_angstrom": {"O13": [5.33, 10.7, 5.88], "O24": [2.98, 8.89, 5.27], "O28": [5.76, 8.65, 4.07], "O49": [3.12, 2.42, 8.12], "Sc74": [5.8, 10.42, 3.05], "Sc77": [3.76, 1.46, 6.54], "Sc88": [4.84, 8.46, 5.77], "C106": [5.82, 11.27, 6.83]}}, {"charge": "0", "unpaired_electrons": 2, "carriers": "on or beside the defect", "formation_energy_in_r2scan_ev": 4.55, "bonds_of_the_added_C": "O at 1.32, Sc at 2.22, Sc at 2.29 Å", "atoms_with_most_spin": [{"atom": "C106", "spin": 1.29}, {"atom": "O13", "spin": 0.27, "from_the_added_atom_angstrom": 1.3, "bonds": "C at 1.32, Sc at 2.19, Sc at 2.20, Sc at 2.41 Å"}, {"atom": "Sc77", "spin": 0.12, "from_the_added_atom_angstrom": 2.3, "bonds": "O at 1.98, O at 1.98, O at 2.00, O at 2.19, C at 2.29, O at 2.78 Å"}], "other_minima": [{"uncorrected_energy_over_this_in_hse06_ev": 0.01, "unpaired_electrons": 0}], "unpaired_electrons_tried_in_either_method": [0, 2], "starts": {"HSE06": 3, "r²SCAN": 54}, "largest_force_ev_per_angstrom": 0.029, "relaxed_positions_of_atoms_that_moved_over_0.15_angstrom": {"O6": [5.75, 0.12, 10.08], "O13": [5.19, 10.69, 5.51], "Sc67": [7.09, 0.76, 8.7], "Sc74": [5.77, 10.42, 3.18], "Sc77": [3.84, 1.48, 6.49], "Sc88": [4.83, 8.54, 5.77], "C106": [5.73, 11.12, 6.63]}}, {"charge": "−1", "unpaired_electrons": 1, "carriers": "on or beside the defect", "lowest_of_the_charges_tried_at_fermi_levels": "above 3.44 eV and below 4.03 eV", "formation_energy_in_r2scan_ev": 7.06, "correction_included_in_hse06_ev": -0.02, "bonds_of_the_added_C": "O at 1.37, Sc at 2.09, Sc at 2.26, Sc at 2.33 Å", "atoms_with_most_spin": [{"atom": "C106", "spin": 0.64}, {"atom": "O13", "spin": 0.13, "from_the_added_atom_angstrom": 1.4, "bonds": "C at 1.37, Sc at 2.08, Sc at 2.17, Sc at 2.18 Å"}], "unpaired_electrons_tried_in_either_method": [1, 3], "starts": {"HSE06": 2, "r²SCAN": 50}, "largest_force_ev_per_angstrom": 0.013, "relaxed_positions_of_atoms_that_moved_over_0.15_angstrom": {"O13": [4.89, 10.78, 5.13], "O21": [8.01, 4.82, 10.37], "O23": [3.94, 9.74, 2.34], "O26": [4.81, 6.82, 1.24], "O28": [5.76, 8.52, 4.07], "O36": [5.31, 4.25, 0.21], "O38": [5.23, 8.4, 7.85], "O39": [2.8, -0.48, 8.38], "O40": [6.24, 2.76, 8.97], "O45": [8.51, -0.03, 11.01], "Sc67": [6.77, 0.61, 8.32], "Sc74": [5.74, 10.38, 3.16], "Sc77": [3.94, 1.58, 6.4], "Sc83": [9.86, 2.22, 7.87], "Sc85": [7.12, 3.43, -0.25], "C106": [5.59, 10.89, 6.3]}}, {"charge": "−2", "unpaired_electrons": 0, "carriers": "on or beside the defect", "lowest_of_the_charges_tried_at_fermi_levels": "above 4.03 eV and below 4.13 eV", "formation_energy_in_r2scan_ev": 10.24, "correction_included_in_hse06_ev": 0.18, "bonds_of_the_added_C": "O at 1.50, Sc at 2.13, Sc at 2.23, Sc at 2.28, Sc at 2.29 Å", "other_minima": [{"uncorrected_energy_over_this_in_hse06_ev": 0.99, "unpaired_electrons": 2}], "unpaired_electrons_tried_in_either_method": [0, 2], "starts": {"HSE06": 3, "r²SCAN": 47}, "largest_force_ev_per_angstrom": 0.029, "relaxed_positions_of_atoms_that_moved_over_0.15_angstrom": {"O2": [7.54, 6.12, 4.44], "O3": [10.27, 5.96, 5.93], "O4": [9.79, 8.1, 2.6], "O6": [5.46, 0.65, 10.42], "O7": [10.89, 8.56, 6.11], "O8": [8.7, 8.83, 4.72], "O10": [7.51, 9.56, 2.07], "O11": [8.18, 6.49, 7.61], "O13": [4.86, 10.72, 5.01], "O15": [2.5, 1.58, 4.99], "O17": [8.26, 0.99, 7.19], "O18": [9.01, 2.42, 9.9], "O20": [0.9, 10.1, 3.01], "O21": [8.04, 4.79, 10.35], "O22": [0.62, 8.4, 8.61], "O23": [3.99, 9.57, 2.35], "O24": [3.0, 8.64, 5.32], "O25": [8.93, 8.95, 7.97], "O26": [4.86, 6.88, 1.2], "O27": [3.81, 5.33, 3.85], "O28": [5.88, 8.49, 4.09], "O30": [10.18, 5.55, 3.25], "O31": [7.85, 7.79, 10.48], "O32": [3.46, 4.7, 8.63], "O34": [5.65, 0.76, 1.95], "O35": [0.79, 3.06, 8.68], "O36": [5.34, 4.43, 0.07], "O37": [4.71, 6.58, 6.08], "O38": [5.11, 8.5, 7.89], "O39": [2.77, -0.53, 8.41], "O40": [6.32, 2.74, 8.95], "O42": [2.96, 2.1, 10.69], "O43": [4.86, 2.98, 4.94], "O45": [8.26, -0.01, 10.54], "O46": [0.32, 5.76, 8.77], "O47": [0.04, 0.27, 7.99], "O48": [1.97, 4.53, 5.65], "O49": [3.46, 2.02, 7.99], "O52": [6.57, 4.47, 6.5], "O53": [8.94, 3.97, 7.67], "O54": [2.27, 6.78, 7.2], "O56": [5.51, 8.76, 10.62], "O58": [7.06, 1.18, 4.15], "O59": [7.73, 6.54, 1.68], "O60": [3.18, 7.47, 9.77], "O61": [6.17, 4.5, 2.97], "O62": [4.02, 2.95, 2.28], "Sc64": [10.3, 7.42, 4.48], "Sc67": [6.93, 0.61, 8.86], "Sc70": [6.05, 2.49, 3.01], "Sc71": [9.16, 7.75, 0.73], "Sc72": [4.36, 9.86, 9.26], "Sc73": [4.31, 3.06, 9.48], "Sc77": [4.09, 1.51, 6.14], "Sc79": [3.04, 3.41, 4.12], "Sc81": [5.61, 5.12, 4.9], "Sc82": [6.42, 6.57, 0.01], "Sc83": [9.9, 2.21, 7.89], "Sc84": [7.51, 7.8, 3.35], "Sc85": [7.06, 3.43, -0.23], "Sc88": [5.01, 8.87, 5.81], "Sc90": [1.85, 8.86, 7.05], "Sc95": [1.81, 1.18, 9.05], "Sc97": [8.37, 5.18, 6.03], "Sc98": [4.38, 5.03, 1.82], "Sc101": [1.71, 4.67, 7.7], "Sc102": [3.85, 1.2, 1.05], "Sc104": [10.12, 7.16, 7.62], "Sc105": [2.83, 6.46, 5.26], "C106": [6.01, 9.68, 7.7]}}, {"charge": "−3", "unpaired_electrons": 1, "carriers": "on or beside the defect", "formation_energy_in_r2scan_ev": 13.61, "correction_included_in_hse06_ev": 0.56, "bonds_of_the_added_C": "Sc at 2.18, Sc at 2.24, Sc at 2.31, Sc at 2.32 Å", "atoms_with_most_spin": [{"atom": "C106", "spin": 0.73}], "unpaired_electrons_tried_in_either_method": [1], "starts": {"HSE06": 1, "r²SCAN": 30}, "largest_force_ev_per_angstrom": 0.014, "relaxed_positions_of_atoms_that_moved_over_0.15_angstrom": {"O1": [7.76, 2.91, 1.58], "O2": [7.62, 6.05, 4.53], "O3": [10.34, 6.05, 5.87], "O4": [9.69, 8.29, 2.68], "O6": [5.53, 0.67, 10.44], "O7": [11.01, 8.67, 6.11], "O8": [8.7, 9.0, 4.81], "O9": [9.91, 0.62, 5.03], "O11": [8.21, 6.53, 7.53], "O13": [4.87, 10.67, 5.03], "O14": [1.55, 7.06, 3.75], "O15": [2.49, 1.58, 5.01], "O19": [8.74, 3.69, 4.29], "O20": [1.04, 10.05, 3.05], "O21": [7.93, 4.85, 10.47], "O22": [0.72, 8.45, 8.6], "O23": [4.02, 9.55, 2.29], "O24": [3.08, 8.53, 5.27], "O25": [9.02, 8.97, 7.97], "O27": [3.9, 5.26, 3.88], "O28": [5.88, 8.42, 4.17], "O30": [10.19, 5.63, 3.19], "O32": [3.38, 4.62, 8.56], "O33": [10.47, 6.43, 0.36], "O34": [5.63, 0.72, 1.97], "O35": [0.73, 3.11, 8.75], "O36": [5.24, 4.48, 0.06], "O37": [4.78, 6.39, 6.16], "O38": [4.08, 8.44, 7.76], "O39": [2.66, -0.35, 8.42], "O40": [6.28, 2.85, 8.97], "O42": [2.95, 2.1, 10.71], "O43": [4.94, 2.87, 4.93], "O45": [8.32, -0.09, 10.64], "O46": [0.28, 5.82, 8.8], "O47": [-0.05, 0.41, 8.06], "O48": [1.97, 4.47, 5.58], "O49": [3.48, 2.03, 7.98], "O52": [6.83, 4.21, 6.46], "O53": [9.0, 4.2, 8.15], "O54": [2.18, 6.64, 7.15], "O55": [10.14, 3.13, 6.17], "O56": [5.44, 8.73, 10.47], "O57": [10.53, 3.6, 0.67], "O58": [7.29, 1.01, 4.05], "O59": [7.69, 6.62, 1.74], "O60": [3.06, 7.09, 9.95], "O61": [6.2, 4.46, 2.97], "O62": [4.07, 2.91, 2.28], "Sc64": [10.4, 7.59, 4.48], "Sc65": [0.12, 4.31, 4.55], "Sc67": [7.08, 0.79, 8.99], "Sc68": [2.51, 8.85, 3.32], "Sc70": [6.11, 2.43, 3.0], "Sc71": [9.11, 7.85, 0.84], "Sc72": [4.39, 9.96, 9.07], "Sc73": [4.27, 3.09, 9.46], "Sc74": [5.68, 10.22, 3.25], "Sc75": [9.06, 10.33, 3.11], "Sc77": [4.08, 1.46, 6.17], "Sc78": [4.05, 6.51, 8.27], "Sc79": [3.09, 3.36, 4.11], "Sc81": [5.74, 5.03, 4.96], "Sc82": [6.38, 6.68, 0.03], "Sc83": [9.79, 2.31, 8.02], "Sc84": [7.54, 7.77, 3.49], "Sc85": [6.95, 3.5, -0.17], "Sc86": [9.99, 4.39, 10.07], "Sc88": [5.06, 8.84, 5.96], "Sc90": [2.1, 8.81, 7.12], "Sc92": [7.11, 4.72, 8.41], "Sc94": [10.15, 9.92, 9.4], "Sc95": [1.74, 1.25, 9.1], "Sc97": [8.6, 5.02, 6.13], "Sc99": [3.73, 8.45, 0.5], "Sc100": [0.93, 1.16, 3.81], "Sc101": [1.62, 4.66, 7.64], "Sc102": [3.85, 1.16, 1.03], "Sc103": [9.53, 10.15, 6.33], "Sc104": [10.21, 7.24, 7.57], "Sc105": [2.91, 6.39, 5.26], "C106": [6.25, 9.82, 7.68]}}, {"charge": "−4", "unpaired_electrons": 0, "carriers": "on or beside the defect", "lowest_of_the_charges_tried_at_fermi_levels": "above 4.13 eV", "formation_energy_in_r2scan_ev": 16.75, "correction_included_in_hse06_ev": 1.04, "bonds_of_the_added_C": "Sc at 2.06, Sc at 2.15, Sc at 2.23, Sc at 2.24 Å", "unpaired_electrons_tried_in_either_method": [0], "starts": {"HSE06": 1, "r²SCAN": 15}, "largest_force_ev_per_angstrom": 0.011, "relaxed_positions_of_atoms_that_moved_over_0.15_angstrom": {"O1": [7.74, 2.88, 1.55], "O2": [7.61, 6.03, 4.51], "O3": [10.34, 6.06, 5.84], "O4": [9.68, 8.31, 2.68], "O6": [5.52, 0.66, 10.46], "O7": [10.99, 8.68, 6.1], "O8": [8.69, 8.99, 4.81], "O9": [9.9, 0.61, 5.03], "O11": [8.2, 6.53, 7.49], "O13": [4.85, 10.68, 5.04], "O14": [1.55, 7.04, 3.75], "O15": [2.47, 1.58, 5.0], "O19": [8.77, 3.68, 4.26], "O20": [1.06, 10.05, 3.06], "O21": [7.89, 4.84, 10.46], "O22": [0.75, 8.44, 8.6], "O23": [4.03, 9.48, 2.32], "O24": [3.1, 8.5, 5.27], "O25": [9.07, 8.94, 7.99], "O26": [4.84, 6.86, 1.23], "O27": [3.9, 5.25, 3.86], "O28": [5.9, 8.43, 4.23], "O30": [10.17, 5.64, 3.18], "O32": [3.35, 4.62, 8.59], "O33": [10.46, 6.42, 0.36], "O34": [5.61, 0.69, 1.97], "O35": [0.73, 3.1, 8.76], "O36": [5.2, 4.4, 0.06], "O37": [4.76, 6.28, 6.2], "O38": [3.99, 8.39, 7.74], "O39": [2.7, -0.34, 8.38], "O40": [6.26, 2.86, 8.93], "O42": [2.94, 2.08, 10.69], "O43": [4.92, 2.87, 4.93], "O45": [8.34, -0.08, 10.64], "O46": [0.27, 5.81, 8.8], "O47": [-0.06, 0.4, 8.07], "O48": [1.97, 4.46, 5.57], "O49": [3.43, 2.07, 7.96], "O52": [6.87, 4.15, 6.43], "O53": [9.0, 4.21, 8.15], "O54": [2.13, 6.61, 7.13], "O55": [10.14, 3.15, 6.17], "O56": [5.44, 8.68, 10.53], "O57": [10.52, 3.6, 0.69], "O58": [7.29, 1.01, 4.05], "O59": [7.68, 6.62, 1.74], "O60": [3.06, 7.06, 9.97], "O61": [6.21, 4.44, 2.96], "O62": [4.07, 2.89, 2.28], "Sc64": [10.4, 7.61, 4.48], "Sc65": [0.11, 4.32, 4.54], "Sc67": [7.05, 0.71, 8.91], "Sc68": [2.51, 8.82, 3.34], "Sc69": [8.22, 4.84, 2.74], "Sc70": [6.11, 2.41, 2.97], "Sc71": [9.11, 7.86, 0.84], "Sc72": [4.46, 9.86, 9.03], "Sc73": [4.26, 3.08, 9.46], "Sc74": [5.67, 10.21, 3.26], "Sc75": [9.03, 10.34, 3.11], "Sc77": [4.05, 1.46, 6.17], "Sc78": [4.04, 6.48, 8.27], "Sc79": [3.08, 3.35, 4.1], "Sc81": [5.73, 4.98, 4.96], "Sc82": [6.39, 6.73, 0.0], "Sc83": [9.79, 2.32, 8.02], "Sc84": [7.54, 7.77, 3.49], "Sc85": [6.94, 3.46, -0.22], "Sc86": [9.97, 4.38, 10.08], "Sc88": [5.09, 8.91, 6.03], "Sc90": [2.09, 8.82, 7.1], "Sc92": [7.11, 4.72, 8.39], "Sc94": [10.17, 9.92, 9.41], "Sc95": [1.75, 1.23, 9.08], "Sc97": [8.61, 5.03, 6.12], "Sc98": [4.38, 4.99, 1.83], "Sc99": [3.72, 8.43, 0.52], "Sc100": [0.91, 1.16, 3.8], "Sc101": [1.61, 4.63, 7.64], "Sc102": [3.85, 1.14, 0.98], "Sc103": [9.45, 10.14, 6.35], "Sc104": [10.24, 7.23, 7.56], "Sc105": [2.92, 6.37, 5.27], "C106": [6.26, 9.81, 7.72]}}]}